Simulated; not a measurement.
{"formula": "La5GeTe4", "space_group": "I4/m", "property": "relaxed structure and formation energy", "method": {"name": "r²SCAN+rVV10", "program": "dft", "known_error": "On compounds with a large volume per atom in our tests, it missed measured formation enthalpies by 0.06 eV per atom and volumes by 1.7% on average. Its competing phases and elements may have used one too. Put on one zero, their energies agreed within 0.13 meV per atom in nine of ten, but about one magnetic run in fifty ended in another state."}, "notes": ["A learned potential took the relaxation's first steps, and DFT finished it. No distortion of lower symmetry was looked for, except any that an order of spins or orbitals brings, so the crystal may be unstable against one.", "The values with spin–orbit coupling rest on a further run, with no atom moved. All the others leave it out.", "The hull is built from a list of measured and predicted phases of these elements, in the same method. Most of those were relaxed by a learned potential and then loosely by DFT, which in a few left the potential's cell as it was.", "The states at the Fermi level are averaged over about 0.1 eV.", "A label such as La1 counts that element's sites, in the structure's order.", "The formation energy is relative to double hcp La, diamond Ge and trigonal Te.", "Our list of phases has no other structure of this formula, so none was compared."], "structure": {"cell": {"a": 10.174, "c": 6.419}, "sites": [["La", "2a", 0, 0, 0], ["La", "8h", 0.2178, 0.4028, 0], ["Ge", "2b", 0, 0, 0.5], ["Te", "8h", 0.0941, 0.6963, 0]], "relaxed_in": "r²SCAN+rVV10", "before_relaxation": {"source": "a calculated one from the Alexandria database", "space_group": "I4/m", "cell": {"a": 10.204, "c": 6.44}, "sites": [["La", "2a", 0, 0, 0], ["La", "8h", 0.217, 0.403, 0], ["Ge", "2b", 0, 0, 0.5], ["Te", "8h", 0.0945, 0.6966, 0]]}}, "values": {"formation_energy_eV_per_atom": -1.735, "energy_above_hull_meV_per_atom": 7, "cohesive_energy_eV_per_atom": 5.26, "band_gap_eV": 0.0, "states_at_fermi_level_per_eV_per_atom": 0.53, "unenhanced_sommerfeld_coefficient_mJ_per_K2_per_mol_of_atoms": 1.25, "density_g_per_cm3": 6.39, "volume_Å3_per_atom": 33.22, "magnetic_order": "none", "formation_energy_with_spin_orbit_eV_per_atom": -1.73, "band_gap_with_spin_orbit_eV": 0.0, "states_at_fermi_level_with_spin_orbit_per_eV_per_atom": 0.53, "dimensions_of_bonding": 3, "is_polar": false, "nearest_neighbours_Å": {"La–Ge": 3.04, "La–Te": 3.22}, "neighbours": {"La1": "2 Ge at 3.21 Å and 4 Te at 3.23 Å", "La2": "1 Ge at 3.04 Å and 5 Te at 3.22 to 3.33 Å", "Ge": "6 La (4 at 3.04 and 2 at 3.21 Å) [octahedron]", "Te": "6 La at 3.22 to 3.33 Å"}, "lowest_mixture_of_other_formulas": [{"formula": "La6GeTe5", "space_group": "C2/m", "share_of_atoms": 0.8, "formation_energy_eV_per_atom": -1.763, "structure_is_from": "Alexandria"}, {"formula": "La3GeTe2", "space_group": "Fddd", "share_of_atoms": 0.2, "formation_energy_eV_per_atom": -1.658, "structure_is_from": "Alexandria"}], "energy_above_that_mixture_meV_per_atom": 7}, "notes_on_the_results": {"notes": ["Through its 4 Te, La1 shares edges with 4 La, and corners with 12 La (La–Te–La 86 to 174°). Through its 5 Te, La2 shares edges with 8 La, and corners with 9 La (La–Te–La 83 to 178°). That count leaves out Ge.", "The relaxed crystal is itself among the listed phases, one from Alexandria.", "No lower state came from starting with parallel or opposed spins."]}, "run_times": {"relaxation_and_ground_state": ["The learned potential PET-MAD, first guess at the structure, which DFT may not use (10 atoms): 12 s on 4 vCPUs (Intel Xeon).", "r²SCAN+rVV10 single point, 2 runs (10 atoms): 12 s (96 k-points, light settings) and 19 s (32 k-points, spin-polarised) on 4 vCPUs (AMD EPYC).", "r²SCAN+rVV10 single point, 10 runs: from 7 s to 23 s (both of those: 10 atoms, 96 k-points, spin-polarised, light settings) on 16 vCPUs (AMD EPYC), summing to 2.1 min.", "r²SCAN+rVV10 relaxation (10 atoms, 108 k-points, 4 steps): 10 s on 16 vCPUs (AMD EPYC).", "r²SCAN+rVV10 single point with band energies (10 atoms, 160 k-points, bands at 107 k-points): 19 s on 16 vCPUs (AMD EPYC).", "r²SCAN+rVV10 single point with density of states (10 atoms, 81 k-points, 648-point k-mesh for the density of states): 13 s on 16 vCPUs (AMD EPYC).", "r²SCAN+rVV10+SOC single point with density of states (10 atoms, 81 k-points, 648-point k-mesh for the density of states): 42 s on 16 vCPUs (AMD EPYC).", "Together these used 59 vCPU-minutes."]}}